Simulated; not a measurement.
{"formula": "PdGeF6", "space_group": "R-3", "property": "magnetic ground state among collinear orders", "method": {"name": "r²SCAN", "program": "dft", "known_error": "On insulators without a U in our tests, it told rightly whether a magnet has a net moment or is an antiferromagnet in 124 of 135, missed measured ordered moments by 0.4 μB on average, and gave an order to 9 of 22 that really have none. Its competing phases and elements may have used one too. Put on one zero, their energies agreed within 0.13 meV per atom in nine of ten, but about one magnetic run in fifty ended in another state."}, "notes": ["The moments are spins alone, and a site's is that within a sphere whose radius is about 0.4 of its atom's shortest bond."], "caution": "Some of these results are doubtful; see the notes after them.", "values": {"magnetic_order": "antiferromagnetic", "kind_of_order_is_decided_in_this_method": true, "net_moment_μB_per_formula_unit": 0.0, "site_moments_μB": {"Pd": [1.47, -1.47], "F": [0.05, -0.05]}, "list_of_orders": [{"order": "the ground state's order (spins opposed in none of the Pd–Pd pairs at 5.01 Å and all at 5.43 Å)", "energy_meV_per_magnetic_atom": -2.6}, {"order": "spins opposed in 2/3 of the Pd–Pd pairs at 5.01 Å and 2/3 at 5.43 Å", "energy_meV_per_magnetic_atom": -1.6}, {"order": "spins opposed in 2/3 of the Pd–Pd pairs at 5.01 Å and 1/3 at 5.43 Å", "energy_meV_per_magnetic_atom": -0.7}, {"order": "parallel spins", "energy_meV_per_magnetic_atom": 0}]}, "structure": {"cell": {"a": 5.009, "c": 13.786}, "sites": [["Pd", "3a", 0, 0, 0], ["Ge", "3b", 0, 0, 0.5], ["F", "18f", -0.0012, 0.2935, 0.5754]], "relaxed_in": "r²SCAN", "starting_structure": "a calculated one, made by putting other elements into a structure from the Materials Project or the Crystallography Open Database and relaxing it with the learned potential PET-OMat"}, "ground_state": {"method": "r²SCAN", "program": "dft", "energy_above_hull_meV_per_atom": 0}, "notes_on_the_results": {"notes": ["By their coarse meshes of k-points, the list's energies can be several meV off.", "Spins are parallel out to 5.01 Å, and opposed in all of the Pd–Pd pairs at 5.43 Å and in all at 7.39 Å. The spins form alternating (001) layers, 4.6 Å apart.", "This is the lowest state found from five collinear starts. The list's distances and energies, per Pd, are from rougher runs with fewer k-points, on the structure relaxed from parallel spins. With the full k-points, and relaxed only where that promised a gain, this state lies 2.6 meV per Pd below parallel spins. Relaxing this order promised next to no gain, so its structure is the one to which the parallel start relaxed. The list leaves out the state without moments, which lies at +1238.", "Without a U, the gap in r²SCAN of a compound with moments on an open d shell can be several times too narrow."]}}